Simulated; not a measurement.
{"material": "amorphous SiO₂/largely crystalline HfO₂ with an oxide layer of 50% Tb and 50% Zr", "family": "dipole layers between amorphous silica and largely crystalline hafnia", "design": {"dopant": "Zr", "codopant": "Tb", "share": 50}, "added_cations_1e14_per_cm2": {"Tb": 3.63, "Zr": 3.63}, "method": "Learned potentials made this structure. NEP89 quenched the two films, and PET-MAD relaxed them, and then, with every mass set to 25 u, melted the middle of the stack at 5000 K, held it at 3200 K for 4.5 ps, cooled it to 1400 K in 9 ps and then to 100 K, and relaxed it. r²SCAN in our DFT code at 500 eV (PAW, Γ point, dipole correction) then relaxed it for up to 12 steps, towards 0.12 eV/Å. Atoms tagged 0 stayed where the potentials put them, and those tagged 2 moved as one body. The undoped stacks' and crystalline oxides' values were calculated beforehand in our DFT code, with the same PAW files. A threshold shift is the vacuum step of a blank, which is the same stack with a layer of HfO₂, less this stack's. The learned potential is poor for open 4f shells, so it melted Y in place of Tb, and only the DFT relaxation tells the two apart. There Tb is trivalent, with its 4f electrons held in the core, so their levels are left out of the gap.", "check_against_measurements": "This method missed its check: for six elements, differences between mean shifts were 0.32 V off, where 0.25 was allowed and predicting no change gives 0.44. That supports a large change's direction, and not its size. The other quantities are unchecked. No measured shift was compared for Tb. No measured shift was compared for Zr.", "limits": "There is no silicon channel, gate metal or fixed charge, and the layer was put at the interface by hand. The potentials have no explicit long-range electrostatics. PET-MAD's energies favour large dipoles more than r²SCAN's do, so it probably exaggerates differences between layers. The slab's free faces can set its gap. The melt's height is fixed by an assumed volume for each oxide, which the added thickness mostly repeats.", "note": "This is one small glass. Its step scatters from glass to glass by 0.6 to 1.2 V, depending on the layer, so only the mean of many is a prediction. A state's shares are as our DFT code divides it among the atoms, and another division would give other shares.", "caution": "Some of these results are doubtful; see the notes after them.", "zero_of_the_shifts": "The blank only adds HfO₂ to HfO₂, which should shift nothing, yet its vacuum step lies 0.26 ± 0.05 V from that of the stack with no layer, for an unknown cause. So the zero of these shifts is unsure by about that much, and those from the blank were mostly more negative than the measured ones.", "threshold_shift_of_all_cells_V": {"mean": -0.348, "standard_error": 0.06, "cells": 125, "mean_from_the_stack_with_no_layer": -0.085}, "r2SCAN": {"vacuum_step_hafnia_less_silica_eV": -2.222, "slab_gap_eV": 3.639, "highest_filled_state_shares": {"O": 0.95, "Si": 0.05, "Hf": 0.0, "Zr": 0.0, "Tb": 0.0}, "lowest_empty_state_shares": {"O": 0.39, "Si": 0.0, "Hf": 0.61, "Zr": 0.0, "Tb": 0.0}, "threshold_shift_V": 0.634, "largest_force_left_eV_per_angstrom": 0.859, "dopants": {"Tb": {"effective_coordination_number": 5.11, "oxygen_bond_angstrom": 2.284, "share_of_its_oxygens_on_Si": 0.32, "share_of_its_oxygens_on_Hf": 0.53}, "Zr": {"effective_coordination_number": 5.19, "oxygen_bond_angstrom": 2.062, "share_of_its_oxygens_on_Si": 0.45, "share_of_its_oxygens_on_Hf": 0.4}}, "Si_O_Si_bridges": 42, "oxygens_on_one_Si": 12, "O_O_bonds": 0}, "structure_from_the_learned_potentials": {"cell_angstrom": [10.5, 10.5, 29.0], "elements": "O Si O O Si O O O O O O O Si Si O O Si Si O O Si O O O O O O Si Si O Si Si O Si Si Si O Si O O O Si Si O O O O O Si Si O O Si Si O O O O O O Si O O O O Si O O O O Si O O O O Hf O O Hf O O O O O O O Hf O O O O O O Hf O O O O Hf O O O Hf Hf O O Hf Hf O O O O O O O O Hf O Hf O Hf Hf O Hf O Hf O Hf O Hf Hf O Hf O O Hf O Hf Hf O O Hf O Hf O O O Zr Tb O O O O Tb O Tb O Zr O O O Tb Zr Zr O O", "tags": "1110101000100111000001001001111110110001010111110001001000010100101100101222221122111122212121221122121111222111111212221222212121112121222112111111111111111111111111", "positions_angstrom": [[2.374, 2.912, 9.758], [1.941, 6.624, 11.016], [9.71, 1.428, 11.652], [10.174, 3.996, 5.132], [6.331, 0.466, 13.724], [6.128, 1.006, 5.609], [7.731, 3.183, 11.652], [4.032, 7.667, 8.233], [0.287, 7.834, 7.447], [8.171, 8.088, 7.797], [5.079, 0.294, 12.685], [9.475, 1.37, 5.523], [5.433, 10.312, 6.504], [3.902, 3.325, 9.266], [9.752, 8.488, 9.84], [9.838, 9.226, 12.504], [9.619, 8.668, 8.197], [2.504, 10.096, 6.765], [2.319, 4.42, 5.51], [2.261, 8.677, 5.963], [0.765, 8.012, 5.903], [6.778, 7.041, 9.794], [1.303, 0.606, 6.392], [10.314, 9.224, 5.292], [8.388, 7.127, 11.76], [5.412, 8.695, 6.186], [7.575, 3.194, 5.433], [1.839, 1.431, 15.419], [4.654, 9.322, 12.018], [4.455, 4.44, 10.342], [6.784, 7.134, 11.409], [8.131, 1.672, 11.429], [10.245, 3.934, 9.656], [4.936, 7.294, 6.929], [4.48, 5.116, 11.807], [1.252, 3.94, 10.364], [6.409, 2.52, 7.736], [6.594, 1.3, 8.797], [6.242, 6.45, 7.376], [4.926, 2.022, 9.403], [8.523, 5.543, 8.355], [9.757, 8.02, 11.442], [10.264, 0.127, 6.176], [7.61, 1.064, 9.977], [1.75, 5.441, 9.956], [0.962, 3.855, 11.923], [5.907, 5.9, 11.999], [6.061, 8.476, 11.957], [9.132, 2.937, 5.84], [0.816, 5.0, 5.764], [6.099, 10.469, 7.987], [2.229, 7.949, 10.156], [6.217, 2.586, 6.111], [9.75, 4.507, 8.229], [3.212, 6.176, 11.963], [9.269, 3.171, 7.444], [0.504, 5.069, 7.362], [4.152, 6.164, 6.052], [0.719, 6.55, 5.199], [4.241, 9.442, 10.43], [3.755, 4.588, 6.283], [0.952, 1.524, 16.757], [2.544, 9.824, 8.357], [3.454, 4.271, 7.846], [0.504, 6.967, 11.752], [7.463, 6.754, 8.369], [6.108, 1.839, 14.611], [7.629, 0.676, 12.724], [3.888, 0.28, 6.363], [4.923, 3.544, 5.784], [3.319, 8.727, 9.283], [9.679, 10.195, 7.639], [4.042, 0.632, 20.205], [2.779, 2.435, 21.848], [0.054, 2.427, 22.043], [4.184, 7.677, 22.338], [2.812, 0.678, 23.799], [8.063, 0.679, 23.8], [10.396, 4.233, 18.261], [1.571, 0.548, 19.935], [0.047, 5.924, 22.048], [8.057, 4.178, 23.814], [9.192, 2.359, 18.102], [7.053, 4.426, 16.617], [6.621, 9.66, 17.812], [4.417, 5.886, 18.153], [9.43, 4.174, 22.339], [2.807, 4.176, 23.809], [0.373, 0.672, 23.858], [8.516, 5.376, 14.184], [2.771, 5.921, 21.851], [4.386, 4.083, 16.041], [8.021, 5.921, 21.853], [8.024, 6.036, 19.766], [8.03, 2.437, 21.853], [0.054, 9.422, 22.04], [9.236, 0.705, 20.141], [1.312, 9.595, 17.936], [1.521, 2.426, 23.431], [8.06, 7.675, 23.804], [1.517, 7.536, 19.385], [5.619, 7.681, 23.868], [5.322, 7.796, 17.722], [0.182, 0.789, 18.486], [1.717, 5.234, 18.138], [9.247, 4.188, 20.1], [4.183, 4.178, 22.338], [6.772, 2.43, 23.436], [5.3, 9.426, 22.047], [6.746, 7.554, 19.351], [1.033, 2.777, 19.087], [9.39, 6.143, 18.226], [9.123, 7.759, 20.275], [3.668, 4.166, 20.213], [9.253, 9.538, 18.087], [0.369, 7.675, 23.863], [5.532, 3.954, 17.805], [5.623, 0.678, 23.861], [9.435, 7.673, 22.336], [5.616, 4.178, 23.867], [7.938, 9.382, 19.675], [4.189, 0.68, 22.335], [2.808, 7.674, 23.806], [6.767, 5.927, 23.439], [5.304, 2.43, 22.046], [7.875, 2.404, 19.653], [5.297, 5.929, 22.052], [2.611, 9.306, 19.617], [2.778, 9.425, 21.85], [2.924, 6.018, 19.694], [0.249, 7.893, 17.643], [4.103, 7.613, 16.117], [1.52, 9.422, 23.431], [9.341, 7.823, 16.062], [8.03, 9.425, 21.851], [2.799, 2.321, 19.789], [0.366, 4.173, 23.865], [9.44, 0.674, 22.333], [6.77, 9.426, 23.433], [4.102, 9.467, 18.2], [1.156, 0.288, 14.433], [1.516, 5.922, 23.435], [3.961, 7.688, 20.189], [5.293, 0.644, 18.563], [4.359, 4.032, 13.026], [6.616, 2.144, 17.916], [3.544, 8.79, 13.056], [8.396, 5.901, 15.966], [2.838, 9.108, 15.01], [4.133, 2.351, 18.248], [6.522, 9.706, 14.721], [6.841, 7.332, 16.51], [6.755, 4.327, 19.45], [2.926, 5.795, 16.308], [2.195, 2.878, 14.774], [8.352, 2.557, 15.908], [6.726, 0.63, 19.97], [4.223, 2.804, 14.538], [3.384, 0.796, 15.516], [1.47, 7.443, 16.156], [9.501, 2.49, 14.114], [9.444, 4.093, 12.637], [7.886, 9.243, 16.176], [9.818, 0.529, 13.49], [8.836, 0.336, 15.42], [9.783, 4.316, 16.402]]}, "structure_after_r2SCAN": {"cell_angstrom": [10.5, 10.5, 29.0], "elements": "O Si O O Si O O O O O O O Si Si O O Si Si O O Si O O O O O O Si Si O Si Si O Si Si Si O Si O O O Si Si O O O O O Si Si O O Si Si O O O O O O Si O O O O Si O O O O Si O O O O Hf O O Hf O O O O O O O Hf O O O O O O Hf O O O O Hf O O O Hf Hf O O Hf Hf O O O O O O O O Hf O Hf O Hf Hf O Hf O Hf O Hf O Hf Hf O Hf O O Hf O Hf Hf O O Hf O Hf O O O Zr Tb O O O O Tb O Tb O Zr O O O Tb Zr Zr O O", "tags": "1110101000100111000001001001111110110001010111110001001000010100101100101222221122111122212121221122121111222111111212221222212121112121222112111111111111111111111111", "positions_angstrom": [[2.554, 2.926, 9.799], [2.069, 6.615, 10.934], [10.132, 1.309, 11.038], [10.174, 3.996, 5.132], [6.836, 0.453, 13.262], [6.128, 1.006, 5.609], [8.063, 3.095, 11.137], [4.032, 7.667, 8.233], [0.287, 7.834, 7.447], [8.171, 8.088, 7.797], [5.471, 0.454, 12.35], [9.475, 1.37, 5.523], [5.433, 10.312, 6.504], [4.042, 3.363, 9.229], [9.805, 8.467, 9.822], [10.117, 9.163, 12.427], [9.619, 8.668, 8.197], [2.504, 10.096, 6.765], [2.319, 4.42, 5.51], [2.261, 8.677, 5.963], [0.765, 8.012, 5.903], [6.839, 7.042, 9.796], [1.303, 0.606, 6.392], [10.314, 9.224, 5.292], [8.525, 7.103, 11.761], [5.412, 8.695, 6.186], [7.575, 3.194, 5.433], [2.418, 1.692, 14.929], [4.894, 9.471, 11.822], [4.664, 4.576, 10.167], [6.927, 7.206, 11.378], [8.558, 1.603, 10.974], [10.385, 4.009, 9.646], [4.936, 7.294, 6.929], [4.651, 5.207, 11.646], [1.434, 3.998, 10.292], [6.409, 2.52, 7.736], [6.594, 1.3, 8.797], [6.242, 6.45, 7.376], [5.061, 2.041, 9.495], [8.523, 5.543, 8.355], [9.904, 7.979, 11.382], [10.264, 0.127, 6.176], [7.81, 0.917, 9.691], [1.941, 5.483, 9.815], [1.162, 4.024, 11.853], [6.022, 6.021, 11.985], [6.297, 8.62, 11.792], [9.132, 2.937, 5.84], [0.816, 5.0, 5.764], [6.099, 10.469, 7.987], [2.331, 8.026, 10.224], [6.217, 2.586, 6.111], [9.75, 4.507, 8.229], [3.331, 6.185, 11.907], [9.269, 3.171, 7.444], [0.504, 5.069, 7.362], [4.152, 6.164, 6.052], [0.719, 6.55, 5.199], [4.391, 9.52, 10.276], [3.755, 4.588, 6.283], [1.54, 1.67, 16.26], [2.544, 9.824, 8.357], [3.454, 4.271, 7.846], [0.582, 6.838, 11.631], [7.463, 6.754, 8.369], [6.733, 1.808, 14.179], [8.102, 0.617, 12.26], [3.888, 0.28, 6.363], [4.923, 3.544, 5.784], [3.377, 8.764, 9.254], [9.679, 10.195, 7.639], [4.563, 0.44, 19.377], [3.35, 2.294, 21.037], [0.624, 2.286, 21.231], [4.754, 7.536, 21.527], [3.382, 0.537, 22.988], [8.634, 0.538, 22.988], [10.966, 4.084, 17.509], [2.075, 0.377, 19.133], [0.618, 5.782, 21.236], [8.628, 4.037, 23.002], [9.709, 2.244, 17.365], [7.696, 4.875, 16.925], [7.19, 9.568, 17.112], [4.963, 5.837, 17.533], [10.001, 4.033, 21.527], [3.378, 4.034, 22.997], [0.943, 0.531, 23.046], [8.332, 4.774, 13.997], [3.341, 5.78, 21.04], [5.303, 4.06, 15.587], [8.591, 5.78, 21.041], [8.478, 5.815, 18.929], [8.601, 2.296, 21.041], [0.625, 9.281, 21.228], [9.765, 0.554, 19.376], [1.874, 9.512, 17.016], [2.092, 2.285, 22.619], [8.631, 7.534, 22.992], [2.063, 7.462, 18.602], [6.189, 7.54, 23.057], [5.859, 7.68, 16.968], [0.623, 0.64, 17.746], [2.303, 5.058, 17.373], [9.776, 4.087, 19.297], [4.754, 4.037, 21.526], [7.343, 2.288, 22.624], [5.87, 9.285, 21.235], [7.26, 7.439, 18.611], [1.484, 2.706, 18.578], [10.045, 6.048, 17.514], [9.636, 7.594, 19.467], [4.294, 4.027, 19.343], [9.809, 9.38, 17.363], [0.939, 7.534, 23.052], [5.891, 3.925, 17.582], [6.194, 0.537, 23.049], [10.006, 7.532, 21.524], [6.187, 4.037, 23.056], [8.441, 9.206, 18.926], [4.76, 0.539, 21.523], [3.379, 7.533, 22.994], [7.338, 5.786, 22.627], [5.875, 2.289, 21.234], [8.384, 2.295, 18.929], [5.867, 5.788, 21.24], [3.181, 9.209, 18.785], [3.348, 9.284, 21.038], [3.44, 5.919, 18.898], [0.756, 7.746, 16.93], [4.608, 7.388, 15.452], [2.091, 9.281, 22.619], [9.886, 7.684, 15.314], [8.6, 9.284, 21.04], [3.261, 2.151, 19.01], [0.937, 4.032, 23.053], [10.011, 0.533, 21.522], [7.341, 9.285, 22.621], [4.602, 9.4, 17.245], [1.713, 0.756, 13.793], [2.087, 5.781, 22.623], [4.492, 7.623, 19.384], [5.861, 0.564, 17.769], [4.618, 4.067, 12.778], [7.096, 2.184, 17.238], [3.84, 8.993, 12.91], [8.816, 5.874, 15.505], [3.294, 9.065, 14.944], [4.605, 2.213, 17.511], [6.99, 9.694, 14.24], [7.366, 7.354, 15.741], [7.16, 4.005, 19.224], [3.408, 5.492, 15.401], [2.869, 3.244, 14.643], [8.739, 2.636, 15.236], [7.236, 0.519, 19.218], [4.896, 2.76, 14.19], [3.908, 0.943, 15.026], [1.994, 7.22, 15.51], [9.821, 2.514, 13.428], [9.529, 4.31, 12.163], [8.501, 9.202, 15.479], [10.367, 0.657, 12.949], [9.422, 0.367, 14.895], [10.259, 4.272, 15.697]]}, "notes_on_the_results": {"known_limit": "Where our DFT code holds a lanthanide's 4f shell in the core, it uses pslibrary's PAW files with an added f projector. That projector was set by agreement with VASP, so a repeat in VASP isn't wholly independent. "}, "run_times": ["melt and quench of 2 cells with the learned potential PET-MAD, 64 runs (166 atoms): 2,493 to 5,575 s each on 4 vCPUs (AMD EPYC, Intel Xeon).", "r²SCAN relaxation in our DFT code, 127 runs (166 atoms): 112 to 939 s each on 16 vCPUs (AMD EPYC, Intel Xeon).", "HSE06 single point in our DFT code, 4 runs (166 atoms): 434 to 899 s each on 16 vCPUs (AMD EPYC, Intel Xeon)."]}